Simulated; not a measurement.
{"formula": "SrAu6InSb2", "space_group": "Cmcm", "property": "Mössbauer parameters", "of": {"nucleus": "121Sb"}, "method": {"name": "r²SCAN", "program": "dft", "known_error": "In our tests its isomer shifts missed 16 measured ones by 0.5 mm/s on average, and its quadrupole couplings missed 83 measured ones of various elements, three of them Sb's, by 10% in the median."}, "notes": ["The parameters are for atoms at rest. Velocities are for the γ ray of 37.13 keV. The coupling is eQVzz, for the ground level's tabulated quadrupole moment Q of −543 mb (Stone, IAEA, INDC(NDS)-0833, 2021).", "The isomer shift is against InSb, from the density at the nucleus by a straight line that is fitted to the measured shifts of 16 sites. In our tests that line put InSb itself at +0.47 mm/s, and not at zero. How well it ranks similar crystals hasn't been tested.", "Spin–orbit coupling is left out, which can move the gradients at and beside Au, In and Sb. In our tests it moved some heavy elements' by next to nothing, and Bi's in Bi₂Se₃ by over half."], "values": {"sites": {"Sb": {"isomer_shift_mm_per_s": -1.2, "quadrupole_coupling_mm_per_s": 4.34, "Vzz_1e21_V_per_m2": -9.91, "asymmetry": 0.23, "Vzz_axis": "along c"}}}, "structure": {"cell": {"a": 12.035, "b": 16.353, "c": 4.798}, "sites": [["Sr", "4c", 0, 0.2186, 0.25], ["Au", "8g", 0.1161, 0.4113, 0.25], ["Au", "8g", 0.1767, 0.7342, 0.25], ["Au", "8g", 0.2528, 0.0758, 0.25], ["In", "4c", 0, 0.6008, 0.25], ["Sb", "8g", 0.1496, 0.8955, 0.25]], "relaxed_in": "r²SCAN", "starting_structure": "a calculated one from the Alexandria database"}, "ground_state": {"method": "r²SCAN", "program": "dft", "energy_above_hull_meV_per_atom": 52, "magnetic_order": "none"}, "notes_on_the_results": {"notes": ["By Löwdin's projections, Sb's valence shell holds 1.74 s and 3.61 p electrons, of which the p orbital along the axis of Vzz holds 1.29 electrons, and the two across it 1.16 each on average. These counts move charge from anions to cations, so they compare only between sites with like neighbours, and to about 0.03 electron. In our tests an imbalance of under 0.2 electron followed the gradient poorly. In a few test crystals an s electron was worth about −19 mm/s of shift, and a p electron +1."]}, "run_times": {"this_property": ["r²SCAN single point with electric field gradients, 2 runs (20 atoms): 38 s (180 k-points) and 47 s (432 k-points) on 16 vCPUs (Intel Xeon).", "r²SCAN single point (20 atoms, 180 k-points): 63 s on 16 vCPUs (Intel Xeon).", "Together these used 39 vCPU-minutes."]}}